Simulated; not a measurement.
{"title": "On β-ZrF₄(100), one Zr atom takes 4 CF₃COO in exchange for the surface's halide", "sort": "ligand exchange", "process": "A model of a step in thermal atomic layer etching. Materials and reagents are varied systematically, so this pair needn't be a known or workable etch.", "surface": "β-ZrF₄(100). The reacting atom is one of the top Zr atoms, chosen for its low coordination. It starts with 6 F as neighbours, of which 1 F is terminal.", "notation": "Each energy is that of its equation's right side less the left, so it's negative where energy is released. What isn't in square brackets is a gas.", "series": [{"series": "On fluorides and fluorinated surfaces, a metal atom takes 4 CF₃COO in exchange for the surface's halide", "what_changes": "the surface", "here": "β-ZrF₄(100)"}, {"series": "On β-ZrF₄(100), one Zr atom takes 4 of an anionic ligand in exchange for the surface's halide", "what_changes": "the ligand", "here": "CF₃COO"}, {"series": "On β-ZrF₄(100), one Zr atom takes one CF₃COO after another", "what_changes": "their number", "here": 4}, {"series": "On fluorides and fluorinated surfaces, a metal atom takes as many CF₃COO as its valence", "what_changes": "the surface", "here": "β-ZrF₄(100)"}], "method": {"slab": "The slab was cut from the crystal, at r²SCAN+rVV10's lattice, as a stoichiometric and nonpolar one whose ending the learned potential PET-MAD chose. Both its sides were relaxed in r²SCAN+rVV10 before its lowest atoms were held. For this record DFT relaxed all but the 54 held atoms of the slab's 160 (Zr₃₂F₁₂₈), in a periodic cell of 12.59 by 12.59 Å at 75° (1.54 nm²) that is 32.5 Å high.", "dft": "Plane-wave PAW DFT in our DFT code, with a cutoff of 570 eV (around which the plane waves fade out), the Γ point alone, Gaussian smearing of 0.02 eV and a dipole correction. Each gas is one molecule in a box, at the same cutoff. Structures were converged on r²SCAN+rVV10's own forces, to 0.03 eV/Å unless a doubt says otherwise, by our optimiser, in which a learned potential only chooses the next point. Each energy is then a single point with a search for lower electronic states, magnetic ones included. The values in HSE06-D3(BJ), rev-vdW-DF2, RPBE and ωB97M-V are such single points on r²SCAN+rVV10's structures, and not those methods' own minima or saddles. RPBE has no dispersion term, so can put a state that dispersion binds, as it does a large adsorbed molecule, far too high.", "search": "Each changed surface was searched with the potential PET-MAD-S 1.6, learned from r²SCAN without spin, with D3(BJ) added, in 432 to 480 relaxations from random starts, short hot dynamics, ligands placed anew and hops of anions. Only forms in which every ligand is whole and bonded to the reacting atom, and no other metal atom has moved by over 1.6 Å, were counted. Those counts include a deeper search, from new starts and with more moves of anions, for the surface with 3 CF₃COO on its Zr atom and 3 F fewer, the surface with 4 CF₃COO on its Zr atom and 4 F fewer and the surface without its Zr atom and 4 F. For the surface with 3 CF₃COO on its Zr atom and 3 F fewer, DFT also relaxed a form that was found from another start, or on the matching slab of Hf. The vacancy was also searched without the limit on moves, which gained 0.1 eV at most. Molecules' shapes and spins were searched with the learned potential OrbMol-v2. DFT relaxed the lowest one or few of each, and its own lowest is given. A lower form may exist.", "crystal": "The bulk crystal is ZrF₄ in the space group C2/c, relaxed in r²SCAN+rVV10, with a 3×3×4 mesh of k-points."}, "known_errors": ["This sort missed our check against the temperatures at which chlorosilanes and TiCl₄ begin to etch fluoride powders, which tests only an order. Over 17 cases, the energy of an atom's whole removal from one flat face in r²SCAN+rVV10 put 28 of 38 like pairs (74%) in the measured order, where the mark was 75% and chance gives 50%. Those cases rest on seven slabs, and no other ligand or sort of surface was tested.", "A search with twice the effort and another seed led DFT to a form of one of the changed surfaces over 0.1 eV lower in 11 of 46 repeated cases (by up to 1.33 eV). Those repeats were made without any deeper search. On halides, slabs with 1.5 to 2.1 times the atoms changed 12 cases' energies by 0.076 eV on average (2.1% of their mean size), and by at most 0.22. VASP, on the same structures and where it found the same total moments, changed 26 cases' energies by 0.035 eV on average (1.3% of their mean size), and by at most 0.18. A finer k-mesh changed 24 cases' energies by 0.007 eV on average (0.2% of their mean size), and by at most 0.08.", "With two or more ligands on the atom, one search alone can miss a far lower form. ", "Molecules and crystals passed our check of the changes between like cases, against measured or tabulated enthalpies, which include the vibrations that these energies lack. r²SCAN+rVV10's mean errors, with their shares of the enthalpies' mean size, were 0.17 eV (5%) for 19 sublimations of halides, 0.10 eV (9%) for 13 gaseous dimers and adducts, 0.31 eV (33%) for 9 gas reactions that each exchange two to four F for Cl (half of it from InF₃ alone) and 0.33 eV (35%) for 4 reactions that form gaseous acetylacetonates. In the first two groups its values mostly lie above the enthalpies. On r²SCAN+rVV10's structures the four shares were 4, 8, 50 and 52% in HSE06-D3(BJ); 11, 10, 39 and 46% in rev-vdW-DF2; 43, 42, 41 and 53% in RPBE; 4, 5, 35 and 24% in ωB97M-V.", "Energies are electronic ones, extrapolated to no smearing, with no zero-point, thermal or entropy terms and no spin–orbit coupling. They hold for this slab and coverage, and the slab's size wasn't varied for this case.", "These are differences between minima. No barrier was calculated, nor any decomposition of the ligands, and each gas is the one written molecule, though some would condense or form larger ones."], "values": [{"quantity": "energy to take up the last ligand from its acid", "definition": "[the surface with 3 CF₃COO on its Zr atom and 3 F fewer] + CF₃COOH → [the surface with 4 CF₃COO on its Zr atom and 4 F fewer] + HF", "eV": {"r²SCAN+rVV10": 0.64, "HSE06-D3(BJ)": 0.94, "rev-vdW-DF2": 0.8, "RPBE": 1.65, "ωB97M-V": 0.62}, "agreement": "The 4 methods with dispersion agree on the sign, and span 0.32 eV, or 50% of r²SCAN+rVV10's value. RPBE, without dispersion, has the same sign as r²SCAN+rVV10."}, {"quantity": "energy for the atom to leave with its ligands", "definition": "[the surface with 4 CF₃COO on its Zr atom and 4 F fewer] → [the surface without its Zr atom and 4 F] + Zr(CF₃COO)₄", "eV": {"r²SCAN+rVV10": 4.55, "HSE06-D3(BJ)": 3.82, "rev-vdW-DF2": 3.24, "RPBE": -0.81, "ωB97M-V": 4.69}, "agreement": "The 4 methods with dispersion agree on the sign, and span 1.45 eV, or 32% of r²SCAN+rVV10's value. RPBE, without dispersion, has the opposite sign to r²SCAN+rVV10."}, {"quantity": "energy for the atom to leave as its plain halide", "definition": "[the starting surface] → [the surface without its Zr atom and 4 F] + ZrF₄", "eV": {"r²SCAN+rVV10": 3.45, "HSE06-D3(BJ)": 3.1, "rev-vdW-DF2": 2.56, "RPBE": 0.65, "ωB97M-V": 3.49}, "agreement": "The 4 methods with dispersion agree on the sign, and span 0.93 eV, or 27% of r²SCAN+rVV10's value. RPBE, without dispersion, has the same sign as r²SCAN+rVV10."}, {"quantity": "energy of the whole removal from this site", "definition": "[the starting surface] + 4 CF₃COOH → [the surface without its Zr atom and 4 F] + Zr(CF₃COO)₄ + 4 HF", "eV": {"r²SCAN+rVV10": 4.2, "HSE06-D3(BJ)": 3.99, "rev-vdW-DF2": 3.59, "RPBE": 2.5, "ωB97M-V": 4.21}, "agreement": "The 4 methods with dispersion agree on the sign, and span 0.62 eV, or 15% of r²SCAN+rVV10's value. RPBE, without dispersion, has the same sign as r²SCAN+rVV10."}, {"quantity": "energy of the whole removal from the bulk crystal", "definition": "[one Zr atom's share of the bulk crystal] + 4 CF₃COOH → Zr(CF₃COO)₄ + 4 HF", "eV": {"r²SCAN+rVV10": 3.34, "HSE06-D3(BJ)": 3.18, "rev-vdW-DF2": 2.91, "RPBE": 2.23, "ωB97M-V": 3.34}, "agreement": "The 4 methods with dispersion agree on the sign, and span 0.43 eV, or 13% of r²SCAN+rVV10's value. RPBE, without dispersion, has the same sign as r²SCAN+rVV10."}], "notes": ["In the search for the surface with 4 CF₃COO on its Zr atom and 4 F fewer, the learned potential met a form 0.58 eV below its own lowest, in which a ligand was no longer bonded to the reacting atom, and which DFT didn't calculate. That form was passed over, so the state may be metastable."], "states": {"about": "All of these are r²SCAN+rVV10's, unless a key names another method. An atom's number is its place in the cell, and a bonded neighbour is any atom within about 1.3 times the sum of the covalent radii. A slab's gap and edges are those of the whole thin slab at its k-points, surface states and underside included, so they aren't the material's own. Where a molecule has no bound empty level, its LUMO is a state of its box. The dipole is the whole cell's, and is positive where its positive end is on top. Numbers differ from state to state. Positions are those of the reacting atom, its ligands and their bonded neighbours, or of the atoms around a vacancy, with the vacuum along +z.", "each": [{"state": "the starting surface", "formula": "Zr₃₂F₁₂₈", "bonded_neighbours_Å": {"Zr25": "F143 1.87, F133 2.02, F110 2.03, F119 2.04, F124 2.05, F116 2.12"}, "bonds_that_tie_it_to_the_surface_Å": {"Zr25": [2.02, 2.03, 2.04, 2.05, 2.12]}, "bader_charges_e": {"Zr25": 2.88}, "gap_eV": {"r²SCAN+rVV10": 5.56, "HSE06-D3(BJ)": 7.06}, "band_edges_from_the_vacuum_eV": {"r²SCAN+rVV10": {"highest_filled": -10.82, "lowest_empty": -5.26}, "HSE06-D3(BJ)": {"highest_filled": -11.98, "lowest_empty": -4.92}}, "dipole_e_Å": 0.01, "positions_Å": "Zr25 15.18 11.83 17.91; F110 17.09 11.22 18.23; F116 15.98 12.85 16.23; F119 13.26 11.81 17.20; F124 15.23 10.32 16.52; F133 14.82 13.74 18.44; F143 14.66 11.03 19.52"}, {"state": "the surface with 3 CF₃COO on its Zr atom and 3 F fewer", "formula": "Zr₃₂C₆O₆F₁₃₄", "other_starts_relaxed_by_dft_lie_higher_by_eV": [0.27, 0.29, 0.3, 0.61, 0.79], "bonded_neighbours_Å": {"Zr25": "F119 2.07, F143 2.10, F116 2.11, F124 2.11, F110 2.12, O171 2.15, O158 2.15, O178 2.22"}, "bonds_that_tie_it_to_the_surface_Å": {"Zr25": [2.07, 2.1, 2.11, 2.11, 2.12]}, "ligands'_bonds_to_metal_atoms_Å": ["CF₃COO: O158–Zr25 2.15, O164–Zr24 2.16", "CF₃COO: O165–Zr21 2.20, O171–Zr25 2.15", "CF₃COO: O172–Zr23 2.09, O178–Zr25 2.22"], "rise_from_its_starting_place_Å": -0.01, "bader_charges_e": {"Zr25": 2.9, "O158": -1.25, "O164": -1.25, "O165": -1.24, "O171": -1.25, "O172": -1.25, "O178": -1.23, "sum over the ligands": -2.05}, "gap_eV": {"r²SCAN+rVV10": 4.43, "HSE06-D3(BJ)": 5.77}, "dipole_e_Å": 0.28}, {"state": "the surface with 4 CF₃COO on its Zr atom and 4 F fewer", "formula": "Zr₃₂C₈O₈F₁₃₆", "other_starts_relaxed_by_dft_lie_higher_by_eV": [0.15, 0.23], "bonded_neighbours_Å": {"Zr25": "F110 2.11, F119 2.12, F133 2.14, F124 2.17, F116 2.24, O157 2.20, O170 2.20, O178 2.26, O177 2.42"}, "bonds_that_tie_it_to_the_surface_Å": {"Zr25": [2.11, 2.12, 2.14, 2.17, 2.24]}, "ligands'_bonds_to_metal_atoms_Å": ["CF₃COO: O157–Zr25 2.20, O163–Zr24 2.14", "CF₃COO: O164–Zr23 2.10, O170–Zr25 2.20", "CF₃COO: O171–Zr26 2.09, O177–Zr25 2.42", "CF₃COO: O178–Zr25 2.26, O184–Zr21 2.12"], "rise_from_its_starting_place_Å": 0.19, "bader_charges_e": {"Zr25": 2.91, "O157": -1.24, "O163": -1.25, "O164": -1.25, "O170": -1.22, "O171": -1.23, "O177": -1.25, "O178": -1.21, "O184": -1.25, "sum over the ligands": -2.75}, "gap_eV": {"r²SCAN+rVV10": 4.01, "HSE06-D3(BJ)": 5.34}, "band_edges_from_the_vacuum_eV": {"r²SCAN+rVV10": {"highest_filled": -8.92, "lowest_empty": -4.9}, "HSE06-D3(BJ)": {"highest_filled": -9.89, "lowest_empty": -4.54}}, "dipole_e_Å": 0.32, "positions_Å": "Zr21 18.65 9.72 17.95; Zr23 11.25 11.21 17.00; Zr24 13.86 15.71 17.91; Zr25 15.15 11.80 18.10; Zr26 12.38 7.24 16.99; F110 17.17 11.22 17.88; F116 16.01 12.95 16.38; F119 13.29 11.48 17.12; F124 15.34 10.44 16.42; F133 14.12 13.65 17.75; O157 16.32 13.39 19.07; C158 16.31 14.55 19.51; C159 17.34 14.87 20.62; F160 16.91 15.86 21.40; F161 17.58 13.80 21.37; F162 18.48 15.25 20.04; O163 15.60 15.52 19.13; O164 11.56 11.66 19.02; C165 12.43 12.12 19.82; C166 11.85 12.65 21.15; F167 10.93 13.58 20.90; F168 11.26 11.64 21.81; F169 12.80 13.16 21.92; O170 13.66 12.15 19.68; O171 13.20 7.69 18.87; C172 13.80 8.70 19.34; C173 13.86 8.70 20.90; F174 13.57 9.91 21.38; F175 13.02 7.82 21.42; F176 15.11 8.38 21.28; O177 14.32 9.61 18.70; O178 15.95 11.10 20.09; C179 16.83 10.28 20.41; C180 17.29 10.31 21.89; F181 17.59 9.09 22.32; F182 18.39 11.07 21.95; F183 16.36 10.83 22.68; O184 17.44 9.46 19.66"}, {"state": "CF₃COOH", "formula": "C₂HO₂F₃", "bonded_neighbours_Å": {"H1": "O2 0.97"}, "bader_charges_e": {"H1": 0.61, "O8": -1.18}}, {"state": "HF", "formula": "HF", "bonded_neighbours_Å": {"H1": "F2 0.92"}, "bader_charges_e": {"H1": 0.72, "F2": -0.72}}, {"state": "the surface without its Zr atom and 4 F", "formula": "Zr₃₁F₁₂₄", "other_starts_relaxed_by_dft_lie_higher_by_eV": [0.0, 0.06, 0.11, 0.2], "bonded_neighbours_Å": {"F121": "Zr27 1.91", "F129": "Zr24 1.89", "F109": "Zr21 1.89", "Zr24": "F139 1.89, F129 1.89, F114 2.02, F115 2.12, F140 2.15, F120 2.17", "Zr21": "F109 1.89, F137 1.89, F138 2.05, F110 2.08, F112 2.13, F124 2.15", "Zr23": "F144 1.86, F111 2.04, F113 2.07, F116 2.07, F132 2.08, F123 2.09", "Zr26": "F89 2.03, F69 2.04, F120 2.05, F91 2.05, F67 2.09, F131 2.10, F128 2.11", "F116": "Zr23 2.07, Zr7 2.21"}, "gap_eV": {"r²SCAN+rVV10": 5.34, "HSE06-D3(BJ)": 6.87}, "dipole_e_Å": -0.05, "positions_Å": "Zr21 18.72 9.60 18.00; Zr23 11.12 11.19 16.97; Zr24 13.94 15.61 17.89; Zr26 16.74 14.57 15.05; F109 17.22 10.01 19.06; F116 12.07 10.85 15.17; F121 15.20 10.43 16.27; F129 13.27 13.93 18.42"}, {"state": "Zr(CF₃COO)₄", "formula": "ZrC₈O₈F₁₂", "bonded_neighbours_Å": {"Zr1": "8 O at 2.21 to 2.22, C17 2.55, C3 2.55, C10 2.55, C24 2.55"}, "bader_charges_e": {"Zr1": 2.71, "O2": -1.21, "O8": -1.19, "O9": -1.21, "O15": -1.19, "O16": -1.19, "O22": -1.21, "O23": -1.21, "O29": -1.19}, "homo_lumo_gap_eV": {"r²SCAN+rVV10": 4.65, "HSE06-D3(BJ)": 6.02}, "positions_Å": "Zr1 8.60 10.31 10.28; O2 8.97 11.32 8.36; C3 7.89 11.97 8.49; C4 7.50 12.97 7.39; F5 7.39 12.33 6.22; F6 6.34 13.56 7.66; F7 8.45 13.90 7.28; O8 7.16 11.81 9.50; O9 8.81 9.00 12.04; C10 7.71 9.44 12.51; C11 7.20 8.87 13.84; F12 6.09 9.49 14.23; F13 6.94 7.57 13.70; F14 8.14 9.02 14.78; O15 7.06 10.31 11.88; O16 10.79 10.57 10.55; C17 10.58 11.63 11.19; C18 11.75 12.47 11.75; F19 12.91 11.88 11.52; F20 11.59 12.64 13.06; F21 11.74 13.67 11.16; O22 9.40 12.03 11.40; O23 7.23 8.87 9.32; C24 8.22 8.19 8.92; C25 7.95 6.92 8.10; F26 7.14 6.10 8.78; F27 7.34 7.26 6.96; F28 9.07 6.28 7.81; O29 9.39 8.53 9.20"}, {"state": "ZrF₄", "formula": "ZrF₄", "bonded_neighbours_Å": {"Zr1": "F5 1.90, F3 1.90, F2 1.90, F4 1.90"}, "bader_charges_e": {"Zr1": 2.75, "F5": -0.69}}]}, "run_times": ["r²SCAN+rVV10 relaxation in our DFT code, with the learned potential PET-MAD choosing the steps, 20 runs (155 to 184 atoms): 52 to 354 s each on 16 vCPUs (AMD EPYC, Intel Xeon).", "r²SCAN+rVV10 single point in our DFT code, with a search for lower electronic states, 20 runs (155 to 184 atoms): 105 to 515 s each on 16 vCPUs (AMD EPYC, AMD EPYC 9755, Intel Xeon, Intel Xeon 6975P-C).", "search for low forms with the learned potential PET-MAD and D3(BJ), 9 runs (155 to 184 atoms): 1,862 to 5,364 s each on 16 vCPUs (AMD EPYC, Intel Xeon).", "search for low forms with the learned potential PET-MAD and D3(BJ), 3 runs (155 to 160 atoms): 2,904 to 3,748 s each on 32 vCPUs (AMD EPYC).", "rev-vdW-DF2 single point in our DFT code, with a search for lower electronic states, 5 runs (155 to 184 atoms): 51 to 151 s each on 16 vCPUs (AMD EPYC, AMD EPYC 9755, Intel Xeon 6975P-C).", "RPBE single point in our DFT code, with a search for lower electronic states, 5 runs (155 to 184 atoms): 42 to 105 s each on 16 vCPUs (AMD EPYC, Intel Xeon 6975P-C).", "HSE06-D3(BJ) single point in our DFT code, with a search for lower electronic states, 2 runs (155 to 160 atoms): 21 to 23 s each on one H200.", "ωB97M-V single point in our DFT code, with a search for lower electronic states (160 atoms): 59 s on one H200.", "HSE06-D3(BJ) single point in our DFT code, with a search for lower electronic states, 3 runs (155 to 184 atoms): 22 to 29 s each on one H100.", "ωB97M-V single point in our DFT code, with a search for lower electronic states, 4 runs (155 to 184 atoms): 62 to 81 s each on one H100.", "search for a molecule's low forms with the learned potential OrbMol-v2, 4 runs (2 to 29 atoms): 13 to 263 s each on 8 vCPUs (AMD EPYC, Intel Xeon).", "r²SCAN+rVV10 relaxation of a molecule in our DFT code, with the learned potential OrbMol-v2 choosing the steps, 4 runs (2 to 29 atoms): 12 to 75 s each on 16 vCPUs (AMD EPYC, Intel Xeon).", "r²SCAN+rVV10 single point of a molecule in our DFT code, with a search for lower electronic states, 3 runs (2 to 8 atoms): 32 to 44 s each on 8 vCPUs (AMD EPYC).", "rev-vdW-DF2 single point of a molecule in our DFT code, with a search for lower electronic states, 3 runs (2 to 8 atoms): 18 to 27 s each on 8 vCPUs (AMD EPYC).", "RPBE single point of a molecule in our DFT code, with a search for lower electronic states, 3 runs (2 to 8 atoms): 9 to 14 s each on 8 vCPUs (AMD EPYC).", "HSE06-D3(BJ) single point of a molecule in our DFT code, with a search for lower electronic states, 2 runs (5 to 8 atoms): 12 to 15 s each on one H200.", "ωB97M-V single point of a molecule in our DFT code, with a search for lower electronic states, 2 runs (5 to 8 atoms): 14 to 19 s each on one H200.", "HSE06-D3(BJ) single point of a molecule in our DFT code, with a search for lower electronic states (2 atoms): 19 s on 8 vCPUs (AMD EPYC).", "ωB97M-V single point of a molecule in our DFT code, with a search for lower electronic states (2 atoms): 66 s on 8 vCPUs (AMD EPYC).", "r²SCAN+rVV10 single point of a molecule in our DFT code, with a search for lower electronic states (29 atoms): 94 s on 16 vCPUs (Intel Xeon).", "rev-vdW-DF2 single point of a molecule in our DFT code, with a search for lower electronic states (29 atoms): 60 s on 16 vCPUs (Intel Xeon).", "RPBE single point of a molecule in our DFT code, with a search for lower electronic states (29 atoms): 36 s on 16 vCPUs (Intel Xeon).", "HSE06-D3(BJ) single point of a molecule in our DFT code, with a search for lower electronic states (29 atoms): 275 s on 16 vCPUs (Intel Xeon).", "ωB97M-V single point of a molecule in our DFT code, with a search for lower electronic states (29 atoms): 304 s on 16 vCPUs (AMD EPYC).", "r²SCAN+rVV10 single point of the bulk crystal in our DFT code, with a search for lower electronic states (30 atoms): 18 s on 16 vCPUs (AMD EPYC).", "rev-vdW-DF2 single point of the bulk crystal in our DFT code, with a search for lower electronic states (30 atoms): 11 s on 16 vCPUs (AMD EPYC).", "RPBE single point of the bulk crystal in our DFT code, with a search for lower electronic states (30 atoms): 10 s on 16 vCPUs (AMD EPYC).", "HSE06-D3(BJ) single point of the bulk crystal in our DFT code, with a search for lower electronic states (30 atoms): 23 s on one H200.", "ωB97M-V single point of the bulk crystal in our DFT code, with a search for lower electronic states (30 atoms): 36 s on one H200."]}